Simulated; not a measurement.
{"formula": "NaNbAs2O7", "space_group": "P1", "property": "band gap", "method": {"name": "HSE06, without phonons or spin–orbit coupling, but for the values that name the coupling", "program": "dft"}, "notes": ["HSE06's band edges were sought on its k-mesh, at points where the ground state's bands lie at or near their edges, and where its own levels pointed to a narrower gap. So a place that symmetry doesn't fix is usually taken from those bands, and is only rough.", "Coordinates of k are in the reciprocal axes of the conventional cell."], "caution": "The crystal's structure or ground state is in some doubt; see the notes after the results.", "structure": {"cell": {"a": 5.2, "b": 5.15, "c": 6.555, "alpha": 103.32, "beta": 112.65, "gamma": 98.33}, "sites": [["Na", "1a", 0, 0, 0], ["Nb", "1a", 1.0123, 0.3228, 0.6015], ["As", "1a", 0.392, 0.8164, 0.4713], ["As", "1a", 0.5946, 0.5077, 0.1095], ["O", "1a", 0.1791, 0.0215, 0.3913], ["O", "1a", 0.3209, 0.6509, 0.6432], ["O", "1a", 0.3283, 0.2465, 0.8636], ["O", "1a", 0.324, 0.5571, 0.2241], ["O", "1a", 0.7627, 0.3022, 0.2761], ["O", "1a", 0.7473, -0.0259, 0.5898], ["O", "1a", 0.8919, 0.5364, 0.7695]], "relaxed_in": "r²SCAN", "starting_structure": "a calculated one from the Alexandria database"}, "values": {"band_gap_eV": 4.39, "gap_type": "indirect", "valence_top_at": "near k = (0.26, 0.39, −0.33)", "conduction_bottom_at": "zone-boundary point k = (0.5, 0, 0)", "least_direct_gap_eV": 4.5, "least_direct_gap_at": "zone-boundary point k = (0.5, 0, −0.5)", "band_gap_with_spin_orbit_eV": 4.39}, "ground_state": {"method": "r²SCAN", "program": "dft", "energy_above_hull_meV_per_atom": 29, "band_gap_eV": 3.44, "magnetic_order": "none"}, "notes_on_the_results": {"notes": ["Spin–orbit coupling doesn't change the gap in r²SCAN on this structure, and so is taken not to change HSE06's.", "The remaining notes are on the crystal's structure and ground state.", "The crystal's relaxation moved far from the starting structure."], "on_the_method": {"known_error": "In our tests on 35 oxides of early transition metals to which it gave over 4 eV, HSE06's gap was always wider than the measured one, mostly an edge of absorption, by 1.0 eV on average."}}, "run_times": {"this_property": ["HSE06 single point with band energies (11 atoms, 45 k-points, bands at 10 k-points): 26 s on 16 vCPUs (Intel Xeon).", "r²SCAN+SOC single point with band energies (11 atoms, 72 k-points, with a search for the band edges over many further k-points): 45 s on 16 vCPUs (Intel Xeon).", "Together these used 19 vCPU-minutes.", "Of these, the runs added for a study of the band edges with spin–orbit coupling (methods run: r²SCAN+SOC) used 12 vCPU-minutes.", "A calculation may also rest on runs that weren't added for it."]}}